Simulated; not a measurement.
{"formula": "Yb2Te4O11", "space_group": "C2/c", "property": "magnetic ground state among collinear orders", "method": {"name": "r²SCAN", "program": "dft", "known_error": "On compounds of Ce, Yb and the actinides in our tests, it told rightly whether a magnet has a net moment or is an antiferromagnet in 29 of 41, and gave moments to 30 of 43 that have no magnetic order. Its competing phases and elements may have used any of our builds. Put on one zero, their energies agreed within 0.13 meV per atom in nine of ten, but about one magnetic run in fifty ended in another state."}, "notes": ["The moments are spins alone, and a site's is that within a sphere whose radius is about 0.4 of its atom's shortest bond.", "The values with spin–orbit coupling rest on a further run, with no atom moved and the spins started along c. All the others leave it out.", "r²SCAN binds trivalent Yb too weakly, by about 0.6 eV for each Yb atom beyond its usual error, and divalent YbCl₂ by 0.4, in our tests against measurement. It also puts Yb's filled 4f levels too high, which narrows the gap of a compound of divalent Yb or closes it.", "Beside the open 4f shell of trivalent Ce, Eu or Yb, the gap in r²SCAN usually opens at the 4f levels, and was 4 to 8 times too narrow in our tests on five oxides."], "caution": "Some of these results are doubtful; see the notes after them.", "values": {"magnetic_order": "ferromagnetic", "kind_of_order_is_decided_in_this_method": false, "net_moment_μB_per_formula_unit": 2.0, "magnetisation_T": 0.096, "site_moments_μB": {"Yb": 0.94}, "with_spin_orbit": {"sizes_of_spin_moments_μB": {"Yb": 0.86}, "net_spin_moment_μB_per_formula_unit": 1.83}, "without_it_on_the_same_k_points": {"sizes_of_spin_moments_μB": {"Yb": 0.94}, "net_spin_moment_μB_per_formula_unit": 2.0}, "list_of_orders": [{"order": "spins opposed in none of the Yb–Yb pairs at 3.71 Å, all at 3.81 Å and none at 7.20 Å", "energy_meV_per_magnetic_atom": -0.1}, {"order": "spins opposed in none of the Yb–Yb pairs at 3.71 Å, all at 3.81 Å and all at 7.20 Å", "energy_meV_per_magnetic_atom": -0.1}, {"order": "spins opposed in none of the Yb–Yb pairs at 3.71 Å, none at 3.81 Å and all at 7.20 Å", "energy_meV_per_magnetic_atom": 0.0}, {"order": "spins opposed in half of the Yb–Yb pairs at 3.71 Å, all at 3.81 Å and half at 7.20 Å", "energy_meV_per_magnetic_atom": 0.0}, {"order": "parallel spins", "energy_meV_per_magnetic_atom": 0}, {"order": "spins opposed in all of the Yb–Yb pairs at 3.71 Å, all at 3.81 Å and none at 7.20 Å", "energy_meV_per_magnetic_atom": 0.0}]}, "structure": {"cell": {"a": 12.311, "b": 5.088, "c": 16.045, "beta": 105.78}, "sites": [["Yb", "8f", 0.1193, 0.2483, 0.0364], ["Te", "8f", 0.1213, 0.2191, 0.6977], ["Te", "8f", 0.1285, 0.2202, 0.3753], ["O", "4e", 0, 0.6491, 0.25], ["O", "8f", 0.0226, 0.0781, 0.5944], ["O", "8f", 0.0695, 0.3958, 0.4556], ["O", "8f", 0.1478, 0.4434, 0.1661], ["O", "8f", 0.2086, 0.0447, 0.9485], ["O", "8f", 0.2455, 0.0614, 0.6255]], "relaxed_in": "r²SCAN", "starting_structure": "a measured one from the Crystallography Open Database"}, "ground_state": {"method": "r²SCAN", "program": "dft", "energy_above_hull_meV_per_atom": 0}, "notes_on_the_results": {"notes": ["By their coarse meshes of k-points, the list's energies can be several meV off.", "The lowest orders that were compared lie within 1 meV per magnetic atom of each other, so in this method the crystal would order only below about 10 K, if at all, unless other pairs of spins couple more strongly.", "The magnetic order is undecided, since the lowest states are too close to rank with confidence. One of them has opposed spins and no net moment, and the values are for another.", "This is the lowest state found from 14 collinear starts. The list's distances and energies, per Yb, are from rougher runs with fewer k-points, on the structure relaxed from parallel spins. The differences below zero are too small for those runs to tell, and the lowest had no final run. The list leaves out further states, from 0.0 up.", "The ground state's band edges weren't searched for again with spin–orbit coupling, so its gap with that may be too wide."]}}